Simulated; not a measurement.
{"formula": "Y3Se2S", "space_group": "Immm", "property": "plasma frequency and Fermi velocity", "method": {"name": "r²SCAN", "program": "The DFT code and BoltzTraP2 26.3.1", "known_error": "In our tests on 28 metals, its plasma frequencies missed the measured ones by 13% in the median and were mostly too high, most of all in the magnets Fe and FeSn, at 1.7 and 2.6 times the measured."}, "notes": ["BoltzTraP2 interpolated the bands from 639 irreducible k-points. The sums over the Fermi surface are at 300 K, without spin–orbit coupling. The plasma frequency is Drude's, unscreened. All electrons are taken to have one mean free path λ, which isn't calculated. Correlations that make electrons heavier are left out."], "values": {"plasma_frequency_eV": 5.18, "rms_fermi_velocity_1e5_m_per_s": 7.24, "resistivity_times_mean_free_path_1e-16_ohm_m2": 14.1, "lowest_plasma_frequency_eV": 3.55, "highest_plasma_frequency_eV": 6.22, "resistivity_times_mean_free_path_along_best_axis_1e-16_ohm_m2": 10.3, "resistivity_times_mean_free_path_along_worst_axis_1e-16_ohm_m2": 26.9}, "structure": {"cell": {"a": 4.011, "b": 5.667, "c": 12.133}, "sites": [["Y", "2a", 0, 0, 0], ["Y", "4i", 0, 0, 0.3486], ["Se", "4j", 0.5, 0, 0.1715], ["S", "2d", 0.5, 0, 0.5]], "relaxed_in": "r²SCAN", "starting_structure": "a calculated one from the Alexandria database"}, "ground_state": {"method": "r²SCAN", "program": "dft", "energy_above_hull_meV_per_atom": 14, "magnetic_order": "none"}, "notes_on_the_results": {"notes": ["The plasma frequency is 6.22 eV along b, 5.39 along a and 3.55 along c, with a root mean square of 5.18. On their own k-mesh, these sums have 0.45 states per eV and atom at the Fermi level.", "The resistivity times λ is 10.3 × 10⁻¹⁶ Ω m² along b, 12.9 along a and 26.9 along c, with a harmonic mean of 14.1."]}, "run_times": {"this_property": ["r²SCAN single point with band energies (6 atoms, 320 k-points, bands at 98 k-points): 16 s on 4 vCPUs (AMD EPYC).", "r²SCAN single point with band energies, 4 runs (6 atoms, 320 k-points): from 8 s (bands at 249 k-points) to 11 s (bands at 320 k-points) on 16 vCPUs (AMD EPYC), summing to 39 s.", "BoltzTraP2, band interpolation and Boltzmann transport, 3 runs (6 atoms, 4 bands): from 9 s (98 irreducible k-points) to 11 s (639 irreducible k-points) on 4 vCPUs (AMD EPYC), summing to 30 s.", "Together these used 13 vCPU-minutes."]}}